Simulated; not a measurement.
{"formula": "Zr2PS2", "space_group": "R-3m", "property": "electric field gradients and quadrupole couplings", "method": {"name": "r²SCAN+rVV10", "program": "dft", "known_error": "In our tests on 74 crystals, 83 quadrupole couplings of various elements lay typically 10% from the measured ones, and within 25% four times in five, though small ones can be far off."}, "notes": ["The gradients are for atoms at rest. Vzz is the tensor's principal value of largest size. A coupling is the size of eQVzz/h, for the isotope's tabulated quadrupole moment Q (Stone, IAEA, INDC(NDS)-0833, 2021)."], "caution": "Some of these results are doubtful; see the notes after them.", "structure": {"cell": {"a": 3.679, "c": 26.827}, "sites": [["Zr", "6c", 0, 0, 0.3917], ["P", "3a", 0, 0, 0], ["S", "6c", 0, 0, 0.2212]], "relaxed_in": "r²SCAN+rVV10", "starting_structure": "a calculated one, made by putting other elements into a structure from the Materials Project or the Crystallography Open Database and relaxing it with the learned potential PET-OMat"}, "values": {"sites": {"Zr": {"Vzz_1e21_V_per_m2": -0.31, "asymmetry": 0.0, "isotope": "91Zr", "quadrupole_coupling_size_MHz": 1.31, "highest_NQR_line_MHz": 0.394}, "P": {"Vzz_1e21_V_per_m2": -1.36, "asymmetry": 0.0}, "S": {"Vzz_1e21_V_per_m2": 0.09, "asymmetry": 0.0, "Vzz_axis": "along c", "isotope": "33S", "quadrupole_coupling_size_MHz": 0.148, "highest_NQR_line_MHz": 0.074}}}, "ground_state": {"method": "r²SCAN+rVV10", "program": "dft", "energy_above_hull_meV_per_atom": 36, "magnetic_order": "none"}, "notes_on_the_results": {"notes": ["At S, a coarser mesh of k-points changes the gradient by 16%.", "By Löwdin's projections, S's p orbital along the axis of Vzz holds 1.55 electrons, and the two across it 1.52 each on average. These counts move charge from anions to cations, so they compare only between sites with like neighbours, and to about 0.03 electron. In our tests an imbalance of under 0.2 electron followed the gradient poorly.", "At Zr and P, a coarser mesh of k-points may change the gradient by up to a quarter, or by 0.04 × 10²¹ V/m² where it is small."]}, "run_times": {"this_property": ["r²SCAN+rVV10 single point with electric field gradients, 2 runs (5 atoms): 6 s (2,646 k-points) and 10 s (4,624 k-points) on 16 vCPUs (AMD EPYC).", "r²SCAN+rVV10 single point (5 atoms, 1,024 k-points): 13 s on 4 vCPUs (AMD EPYC).", "Together these used 5.1 vCPU-minutes."]}}